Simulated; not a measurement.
{"formula": "Zr3Ti2Pt3", "space_group": "P6_3/mcm", "property": "electric field gradients and quadrupole couplings", "method": {"name": "r²SCAN", "program": "dft", "known_error": "These runs use the DFT code's usual PAW data, as the ground state did."}, "notes": ["The gradients are for atoms at rest. Vzz is the tensor's principal value of largest size. A coupling is the size of eQVzz/h, for the isotope's tabulated quadrupole moment Q (Stone, IAEA, INDC(NDS)-0833, 2021).", "Spin–orbit coupling is left out, which can move the gradients at and beside Pt. In our tests it moved some heavy elements' by next to nothing, and Bi's in Bi₂Se₃ by over half.", "We haven't compared a gradient at Pt with measurement, so the known error doesn't cover it."], "caution": "Some of these results are doubtful; see the notes after them.", "structure": {"cell": {"a": 8.109, "c": 5.175}, "sites": [["Zr", "6g", 0.2513, 0, 0.25], ["Ti", "4d", "1/3", "2/3", 0], ["Pt", "6g", 0.5953, 0, 0.25]], "relaxed_in": "r²SCAN", "starting_structure": "a guess, made by putting other elements into another crystal's structure, and relaxing or resizing it with learned potentials"}, "values": {"sites": {"Zr": {"Vzz_1e21_V_per_m2": -3.94, "asymmetry": 0.18, "isotope": "91Zr", "quadrupole_coupling_size_MHz": 16.8, "highest_NQR_line_MHz": 5.0}, "Ti": {"Vzz_1e21_V_per_m2": 2.07, "asymmetry": 0.0, "isotope": "49Ti", "quadrupole_coupling_size_MHz": 12.4, "highest_NQR_line_MHz": 2.66}, "Pt": {"Vzz_1e21_V_per_m2": -11.9, "asymmetry": 0.55, "Vzz_axis": "at right angles to c"}}}, "ground_state": {"method": "r²SCAN", "program": "dft", "energy_above_hull_meV_per_atom": 0, "magnetic_order": "antiferromagnetic"}, "notes_on_the_results": {"notes": ["By Löwdin's projections in the DFT code, Pt's d orbitals hold 8.83 electrons, and dxy + dx²−y² − (dxz + dyz)/2 − dz² is 0.00, with z along the axis of Vzz. These counts move charge from anions to cations, so they compare only between sites with like neighbours, and to about 0.03 electron. A positive imbalance makes Vzz more positive, but uneven p orbitals, which aren't counted, often outweigh it.", "The gradient at Pt is what is left of large parts that cancel.", "At Zr and Ti, a coarser mesh of k-points may change the gradient by up to a quarter, or by 0.04 × 10²¹ V/m² where it is small.", "The gradients are those of the magnetic state, whose order, uneven filling of the orbitals or slight distortion can give a site a gradient or an asymmetry that the structure's symmetry forbids. Where it makes a site's atoms differ, the largest is given. Vzz runs from −3.94 to −3.76 at Zr. An NQR line leaves out the hyperfine field of that order, which would split it.", "The remaining notes are on the crystal's structure and ground state.", "DFT often gives a metal weak moments that the real one lacks, so this one's may not be real.", "In its magnetic order, a distortion shifts atoms by up to 0.01 Å, which is averaged out in the structure that is given."]}, "run_times": {"this_property": ["r²SCAN single point with electric field gradients (32 atoms, 245 k-points, spin-polarised): 2.8 min on 16 vCPUs (Intel Xeon).", "r²SCAN single point with electric field gradients on a coarser k-mesh as a check (32 atoms, 100 k-points, spin-polarised): 8.0 min on 4 vCPUs (Intel Xeon).", "r²SCAN single point (32 atoms, 180 k-points, spin-polarised): 99 s on 16 vCPUs (AMD EPYC).", "Together these used 1.7 vCPU-hours."]}}